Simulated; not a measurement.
{"series": "Defects on Al's site in Al2O3, at a charge of −1, as scatterers of heat", "what_changes": "the guest", "about": "These values are gathered from the members' own records, and the series may have further members that aren't given here. A pair of members is compared in the methods that have both. The methods disagree on it if two put it in opposite orders, each by more than any stated margin, and it's otherwise too close to tell if one is within that margin. Signs are counted likewise. A percentage is null where the mean size is within the margin. Agreement between methods doesn't show that they're right.", "quantities": [{"quantity": "the thermal resistivity that 1e20 defects per cm³ add at 300 K, in m K/kW", "methods_and_checks": ["Each value is from VASP's force constants in that method, our T-matrix for one defect, and phono3py's Boltzmann equation, with our own sum over the three lowest branches. HSE06 and PBEsol take part of their force constants from r²SCAN, so the three aren't independent. Scattering by free carriers is left out, and for dopants that give them the measured added resistivity is typically four times r²SCAN's. For other impurities r²SCAN's is typically off by a factor of 1.6, either way. Both missed our pass mark of 1.5. Defects nearly always lower the conductivity, so the tally of signs says little here."], "members": [{"member": "Be", "note": "In r²SCAN the guest has moved 0.6 Å off the site of the Al that it replaces, so it isn't a plain substitution.", "r²SCAN": 3.62, "HSE06": 3.78, "PBEsol": 4.2}, {"member": "C", "note": "In r²SCAN the guest has moved 1.4 Å off the site of the Al that it replaces, so it isn't a plain substitution, and is more like an interstitial beside a vacancy.", "r²SCAN": 7.02, "HSE06": 7.66, "PBEsol": 7.44}, {"member": "Mg", "r²SCAN": 0.985, "HSE06": 1.0, "PBEsol": 1.06}, {"member": "Si", "note": "In r²SCAN the guest has moved 1.4 Å off the site of the Al that it replaces, so it isn't a plain substitution, and is more like an interstitial beside a vacancy.", "r²SCAN": 7.6, "HSE06": 8.06, "PBEsol": 8.4}, {"member": "Ca", "r²SCAN": 6.39, "HSE06": 6.22, "PBEsol": 6.41}, {"member": "Sc", "r²SCAN": 4.69, "PBEsol": 4.63}, {"member": "V", "r²SCAN": 3.53, "HSE06": 3.33, "PBEsol": 3.81}, {"member": "Cr", "r²SCAN": 9.49, "HSE06": 7.67, "PBEsol": 7.08}, {"member": "Mn", "r²SCAN": 5.77, "HSE06": 5.66, "PBEsol": 6.24}, {"member": "Co", "r²SCAN": 5.24, "HSE06": 5.0, "PBEsol": 5.7}, {"member": "Ni", "r²SCAN": 4.33, "HSE06": 4.14, "PBEsol": 4.65}, {"member": "Zn", "r²SCAN": 6.37, "HSE06": 6.34, "PBEsol": 6.72}, {"member": "Ge", "r²SCAN": 9.84, "HSE06": 10.0, "PBEsol": 10.1}, {"member": "Sr", "note": "In r²SCAN the guest has moved 0.5 Å off the site of the Al that it replaces, so it isn't a plain substitution.", "r²SCAN": 10.7, "HSE06": 10.9, "PBEsol": 11.1}, {"member": "Nb", "r²SCAN": 10.1, "HSE06": 9.85, "PBEsol": 10.9}, {"member": "Ru", "r²SCAN": 8.53, "HSE06": 8.11, "PBEsol": 9.04}, {"member": "Cd", "r²SCAN": 10.4, "HSE06": 10.5, "PBEsol": 10.8}, {"member": "Sn", "r²SCAN": 12.4, "HSE06": 12.6, "PBEsol": 12.8}, {"member": "Ba", "note": "In r²SCAN the guest has moved 0.6 Å off the site of the Al that it replaces, so it isn't a plain substitution.", "r²SCAN": 13.4, "HSE06": 13.6, "PBEsol": 13.7}, {"member": "Hf", "r²SCAN": 16.6, "HSE06": 16.8, "PBEsol": 17.7}], "agreement": {"all methods": {"on_each_member's_sign": {"agree": 20, "disagree": 0}, "on_each_pair's_order": {"agree": 183, "disagree": 7}}, "PBEsol against r²SCAN": {"on_each_member's_sign": {"agree": 20, "disagree": 0}, "on_each_pair's_order": {"agree": 184, "disagree": 6}, "mean_difference": 0.274, "mean_absolute_difference_as_percent_of_the_mean_size": 6.6, "mean_absolute_difference_in_changes_between_members_as_percent_of_their_mean_size": 12.6}, "HSE06 against r²SCAN": {"on_each_member's_sign": {"agree": 19, "disagree": 0}, "on_each_pair's_order": {"agree": 167, "disagree": 4}, "mean_difference": -0.0576, "mean_absolute_difference_as_percent_of_the_mean_size": 3.8, "mean_absolute_difference_in_changes_between_members_as_percent_of_their_mean_size": 10.6}}}, {"quantity": "the fall in the conductivity, as a mean over directions, at 300 K with 1e20 defects per cm³, in per cent", "methods_and_checks": ["Each value is from VASP's force constants in that method, our T-matrix for one defect, and phono3py's Boltzmann equation, with our own sum over the three lowest branches. HSE06 and PBEsol take part of their force constants from r²SCAN, so the three aren't independent. Scattering by free carriers is left out, and for dopants that give them the measured added resistivity is typically four times r²SCAN's. For other impurities r²SCAN's is typically off by a factor of 1.6, either way. Both missed our pass mark of 1.5. Defects nearly always lower the conductivity, so the tally of signs says little here."], "members": [{"member": "Be", "note": "In r²SCAN the guest has moved 0.6 Å off the site of the Al that it replaces, so it isn't a plain substitution.", "r²SCAN": 12.3, "HSE06": 12.2, "PBEsol": 13.1}, {"member": "C", "note": "In r²SCAN the guest has moved 1.4 Å off the site of the Al that it replaces, so it isn't a plain substitution, and is more like an interstitial beside a vacancy.", "r²SCAN": 21.4, "HSE06": 21.9, "PBEsol": 21.1}, {"member": "Mg", "r²SCAN": 3.7, "HSE06": 3.5, "PBEsol": 3.7}, {"member": "Si", "note": "In r²SCAN the guest has moved 1.4 Å off the site of the Al that it replaces, so it isn't a plain substitution, and is more like an interstitial beside a vacancy.", "r²SCAN": 22.8, "HSE06": 22.8, "PBEsol": 23.2}, {"member": "Ca", "r²SCAN": 19.9, "HSE06": 18.6, "PBEsol": 18.7}, {"member": "Sc", "r²SCAN": 15.4, "PBEsol": 14.2}, {"member": "V", "r²SCAN": 12.0, "HSE06": 10.9, "PBEsol": 12.0}, {"member": "Cr", "r²SCAN": 26.9, "HSE06": 21.9, "PBEsol": 20.3}, {"member": "Mn", "r²SCAN": 18.3, "HSE06": 17.2, "PBEsol": 18.3}, {"member": "Co", "r²SCAN": 16.9, "HSE06": 15.5, "PBEsol": 17.0}, {"member": "Ni", "r²SCAN": 14.4, "HSE06": 13.2, "PBEsol": 14.3}, {"member": "Zn", "r²SCAN": 19.8, "HSE06": 18.9, "PBEsol": 19.4}, {"member": "Ge", "r²SCAN": 27.7, "HSE06": 26.9, "PBEsol": 26.6}, {"member": "Sr", "note": "In r²SCAN the guest has moved 0.5 Å off the site of the Al that it replaces, so it isn't a plain substitution.", "r²SCAN": 29.3, "HSE06": 28.5, "PBEsol": 28.5}, {"member": "Nb", "r²SCAN": 28.1, "HSE06": 26.5, "PBEsol": 28.2}, {"member": "Ru", "r²SCAN": 24.9, "HSE06": 22.9, "PBEsol": 24.5}, {"member": "Cd", "r²SCAN": 28.8, "HSE06": 27.9, "PBEsol": 28.0}, {"member": "Sn", "r²SCAN": 32.4, "HSE06": 31.6, "PBEsol": 31.4}, {"member": "Ba", "note": "In r²SCAN the guest has moved 0.6 Å off the site of the Al that it replaces, so it isn't a plain substitution.", "r²SCAN": 34.2, "HSE06": 33.3, "PBEsol": 33.0}, {"member": "Hf", "r²SCAN": 39.2, "HSE06": 38.2, "PBEsol": 38.9}], "agreement": {"margin": 1.0, "all methods": {"on_each_member's_sign": {"agree": 20, "disagree": 0}, "on_each_pair's_order": {"agree": 172, "disagree": 2, "too_close_to_tell": 16}}, "PBEsol against r²SCAN": {"on_each_member's_sign": {"agree": 20, "disagree": 0}, "on_each_pair's_order": {"agree": 177, "disagree": 2, "too_close_to_tell": 11}, "mean_difference": -0.7, "mean_absolute_difference_as_percent_of_the_mean_size": 3.7, "mean_absolute_difference_in_changes_between_members_as_percent_of_their_mean_size": 12.3}, "HSE06 against r²SCAN": {"on_each_member's_sign": {"agree": 19, "disagree": 0}, "on_each_pair's_order": {"agree": 157, "disagree": 0, "too_close_to_tell": 14}, "mean_difference": -1.08, "mean_absolute_difference_as_percent_of_the_mean_size": 5.0, "mean_absolute_difference_in_changes_between_members_as_percent_of_their_mean_size": 10.2}}}, {"quantity": "the guest's mean stiffness against being moved alone, as a change in per cent from that of the atom that it replaces", "methods_and_checks": ["Each value is from VASP's force constants in that method, our T-matrix for one defect, and phono3py's Boltzmann equation, with our own sum over the three lowest branches. HSE06 and PBEsol take part of their force constants from r²SCAN, so the three aren't independent. Scattering by free carriers is left out, and for dopants that give them the measured added resistivity is typically four times r²SCAN's. For other impurities r²SCAN's is typically off by a factor of 1.6, either way. Both missed our pass mark of 1.5."], "members": [{"member": "Be", "note": "In r²SCAN the guest has moved 0.6 Å off the site of the Al that it replaces, so it isn't a plain substitution.", "r²SCAN": -43.0, "HSE06": -40.0, "PBEsol": -46.0}, {"member": "C", "note": "In r²SCAN the guest has moved 1.4 Å off the site of the Al that it replaces, so it isn't a plain substitution, and is more like an interstitial beside a vacancy.", "r²SCAN": 22.0, "HSE06": 40.0, "PBEsol": 27.0}, {"member": "Mg", "r²SCAN": -23.0, "HSE06": -23.0, "PBEsol": -23.0}, {"member": "Si", "note": "In r²SCAN the guest has moved 1.4 Å off the site of the Al that it replaces, so it isn't a plain substitution, and is more like an interstitial beside a vacancy.", "r²SCAN": 39.0, "HSE06": 44.0, "PBEsol": 31.0}, {"member": "Ca", "r²SCAN": -2.0, "HSE06": -2.0, "PBEsol": -4.0}, {"member": "Sc", "r²SCAN": -7.0, "PBEsol": -5.0}, {"member": "V", "r²SCAN": 13.0, "HSE06": 14.0, "PBEsol": 12.0}, {"member": "Cr", "r²SCAN": -14.0, "HSE06": -11.0, "PBEsol": -15.0}, {"member": "Mn", "r²SCAN": -25.0, "HSE06": -23.0, "PBEsol": -30.0}, {"member": "Co", "r²SCAN": -23.0, "HSE06": -20.0, "PBEsol": -26.0}, {"member": "Ni", "r²SCAN": -18.0, "HSE06": -15.0, "PBEsol": -19.0}, {"member": "Zn", "r²SCAN": -33.0, "HSE06": -32.0, "PBEsol": -34.0}, {"member": "Ge", "r²SCAN": -40.0, "HSE06": -39.0, "PBEsol": -36.0}, {"member": "Sr", "note": "In r²SCAN the guest has moved 0.5 Å off the site of the Al that it replaces, so it isn't a plain substitution.", "r²SCAN": 9.0, "HSE06": 8.0, "PBEsol": 7.0}, {"member": "Nb", "r²SCAN": 32.0, "HSE06": 36.0, "PBEsol": 34.0}, {"member": "Ru", "r²SCAN": 61.0, "HSE06": 68.0, "PBEsol": 69.0}, {"member": "Cd", "r²SCAN": -5.0, "HSE06": -4.0, "PBEsol": -7.0}, {"member": "Sn", "r²SCAN": -20.0, "HSE06": -20.0, "PBEsol": -19.0}, {"member": "Ba", "note": "In r²SCAN the guest has moved 0.6 Å off the site of the Al that it replaces, so it isn't a plain substitution.", "r²SCAN": 24.0, "HSE06": 25.0, "PBEsol": 23.0}, {"member": "Hf", "r²SCAN": 52.0, "HSE06": 55.0, "PBEsol": 51.0}], "agreement": {"margin": 2.0, "all methods": {"on_each_member's_sign": {"agree": 19, "disagree": 0, "too_close_to_tell": 1}, "on_each_pair's_order": {"agree": 177, "disagree": 3, "too_close_to_tell": 10}}, "PBEsol against r²SCAN": {"on_each_member's_sign": {"agree": 19, "disagree": 0, "too_close_to_tell": 1}, "on_each_pair's_order": {"agree": 181, "disagree": 1, "too_close_to_tell": 8}, "mean_difference": -0.45, "mean_absolute_difference_as_percent_of_the_mean_size": 10.5, "mean_absolute_difference_in_changes_between_members_as_percent_of_their_mean_size": 10.9}, "HSE06 against r²SCAN": {"on_each_member's_sign": {"agree": 18, "disagree": 0, "too_close_to_tell": 1}, "on_each_pair's_order": {"agree": 162, "disagree": 1, "too_close_to_tell": 8}, "mean_difference": 2.89, "mean_absolute_difference_as_percent_of_the_mean_size": 11.4, "mean_absolute_difference_in_changes_between_members_as_percent_of_their_mean_size": 10.2}}}]}